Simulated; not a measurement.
{"step": "(CH3)2NNH2* → N(CH3)2* + NH2*", "covered_by": "CH2CHCH2*, 3 in the cell, or 2.9 a nm²", "face": "Ir(111)", "about": "Part of a network of reactions for the thermal atomic layer deposition of Ir on itself. The slab was cut from the crystal at rev-vdW-DF2's lattice (a = 3.859 Å), and is 11.1 Å thick, with its lowest 67% of atoms held. In rev-vdW-DF2's tests of this slab with Cl, CO and an adatom, a finer k-mesh than the energies' moved an energy of adsorption by up to 0.02 eV (1.0%), a wider cell (where the site was the same) by 0.05 eV (2.3%), and more held layers by 0.06 eV (2.9%), where the percentages are of those energies' mean size.", "method": "Plane-wave PAW DFT in our DFT code. rev-vdW-DF2 made the structures and vibrations, from starts that learned potentials proposed, and r²SCAN+rVV10, optB88-vdW and RPBE are single points on those structures. optB88-vdW is close kin to rev-vdW-DF2, so their agreement shows little. RPBE has no dispersion, so it binds large fragments too weakly, to the slab and to each other. A star marks what is adsorbed. Energies are electronic, with no zero-point energy unless they say so. PET-MAD ran with D3 dispersion. The slab is Ir96, with its lowest 64 atoms held, in a cell of 1.03 nm² by 27.5 Å, with a dipole correction. Its k-mesh is 2×2 shifted for structures and 3×3 shifted for energies, which are extrapolated from a Gaussian smearing of 0.2 eV. Each energy had a search for lower electronic states. rev-vdW-DF2's also tested for a magnet, and the other methods have spin only where it found one. In a bond or a structure the slab's atoms are marked (s) and the layer's (l), and z is from the slab's highest atom under the layer alone. Atoms count as bonded within 1.22 times the sum of their covalent radii plus 0.1 Å, and hollows of different stacking aren't told apart. Wavenumbers are with the slab held still, so by the reduced mass the stretch of a bond to one of its atoms is too low, by up to about half where that atom is much the lighter. The layer is held still too, so the stretch of a heavy atom's bond to one of its light atoms can be several times too low. The layer's copies are spectators, and whatever the equation names is added to them. Every structure has that same count, which stay whole on the slab but are arranged anew, and its energy is taken against the layer alone, as its own search arranged it, which needn't be the lowest way. What is added can squeeze the spectators into the rest of a small cell, which can cost more than on a wide face at this coverage. Only a metal atom that is added, bare or in a complex, may bond to spectators, and not if one of its ligands is their like. Any other bond to one counts as another species, and so as another step. Whether such a layer would form, or last at a process's temperature, isn't tested here. Each reactant and product is at its lowest found, in a cell of its own with the whole layer.", "the_layer_alone_in_rev-vdW-DF2": {"copies_by_their_bonds": {"C to 1 Ir (×3)": 3}}, "search": "The learned potential PET-MAD began 18 scans and 40 guesses with the bonds half made, tried tops in 80 further arrangements of the spectators, and refined the lowest. DFT tried 3 of its lowest paths, and a lower one may exist. Moves between sites, of the spectators too, are taken to be faster than the step.", "known_errors": ["Against 15 barriers of small molecules on Ru, Rh, Ir and NiAl, derived from measurements (three are those of functionals that match molecular beams, one of them RPBE), the mean absolute error was 0.41 eV (46% of the mean size) in rev-vdW-DF2, 0.50 (55%) in r²SCAN+rVV10, 0.35 (39%) in optB88-vdW and 0.16 (18%) in RPBE. On average rev-vdW-DF2 put the 7 from the gas 0.56 eV (77%) too low, the 5 splittings on the surface 0.29 eV (31%) too low and the 3 recombinations 0.28 eV (22%) too high. In rev-vdW-DF2, 29 differences between them of over 0.2 eV (0.87 on average) were 58% off, and 86% had the right sign. So rev-vdW-DF2 missed our pass mark (0.2 eV and 25%, with differences under 50% off and 85% right in sign). RPBE met it. Trends between faces are barely tested. No measured case had a halogen, a precursor or a large ligand, or was on Mo or a silicide.", "That check is of clean faces. Among spectators only two values were checked, water's binding among O on Ru and CO's barrier to burning among O on Rh (with 0.44 of a layer, against the measured 0.5), and the mean absolute error was 0.18 eV (20% of the mean size) in rev-vdW-DF2, 0.33 (37%) in r²SCAN+rVV10, 0.18 (21%) in optB88-vdW and 0.27 (30%) in RPBE. These are too few for a pass.", "A lower arrangement may exist. A fragment that is no step's reactant has seldom had such a start.", "Of 161 random states and tops on covered faces, a search twice as long from another seed found one lower by over 0.1 eV for 29 (18%), by 1.12 eV at most, and only a higher one for 25. It found one for 1 of the 2 that had none.", "In 14 random cases with no spin in the narrower cells, VASP's r²SCAN+rVV10 gave the saddles' heights over their two ends within 0.008 eV of this program's on average (1.0% of their mean size), and 0.04 eV at worst."], "outcome": "The top is a saddle that was converged on DFT's forces, with a negative curvature along its mode. DFT relaxations from its two sides gave the structures before and after it. Those could stop at 0.05 eV/Å, so either may be a shelf and no true minimum.", "top_above_the_reactants_eV": {"covered": {"rev-vdW-DF2": 0.2, "r²SCAN+rVV10": 0.27, "optB88-vdW": 0.23}, "clean": {"rev-vdW-DF2": 0.2, "r²SCAN+rVV10": 0.29, "optB88-vdW": 0.17, "RPBE": 0.2}}, "top_above_the_free_molecule_eV": {"covered": {"rev-vdW-DF2": -0.9, "r²SCAN+rVV10": -1.1, "optB88-vdW": -0.83, "RPBE": 1.27, "range": "2.37 eV, 231% of their mean size (0.27 eV without RPBE)", "signs": "differ, but only by RPBE's"}, "clean": {"rev-vdW-DF2": -1.65, "r²SCAN+rVV10": -1.91, "optB88-vdW": -1.66, "RPBE": -0.27}}, "rise_of_the_top_from_the_clean_face_eV": {"rev-vdW-DF2": 0.74, "r²SCAN+rVV10": 0.8, "optB88-vdW": 0.83, "RPBE": 1.54, "range": "0.80 eV, 82% of their mean size (0.09 eV without RPBE)", "signs": "agree"}, "rates": {"about": "By transition-state theory, at kT/h over the highest in free energy of the top and the two sides, with no tunnelling, diffusion or count of equivalent paths. Where two fragments meet, a constant is per site, and is to be multiplied by both coverages. The adsorbate's atoms vibrate harmonically on a rigid slab, with imaginary modes and those under 50 cm⁻¹ raised to that, which understates the entropy of what is loosely bound. They leave out the layer's own vibrations and the entropy of its arrangements. The products apart have no energy here, so no rise to them is counted.", "°C": [200, 300, 400], "forward": {"rev-vdW-DF2_zero_point_change_to_the_top_eV": -0.07, "rev-vdW-DF2_prefactor_over_the_top_at_300_°C_per_s": "4.5e+12", "log10_rate_constant_per_s": {"rev-vdW-DF2": [11.2, 11.5, 11.7], "r²SCAN+rVV10": [10.5, 10.9, 11.2], "optB88-vdW": [10.9, 11.3, 11.5], "RPBE": [9.1, 9.8, 10.2], "range": [2.1, 1.7, 1.5], "range_without_RPBE": [0.7, 0.6, 0.5]}}, "from_the_gas": {"about": "Of an ideal gas that is trapped at every collision, and then either leaves or takes this step, on 15 sites a nm². It assumes a free way to where the path begins, which may be a ready hole in the layer, so the real chance may be orders of magnitude lower.", "collisions_per_site_and_s_at_10_Pa": [10000.0, 9500.0, 8700.0], "log10_chance_per_collision_if_the_way_in_is_free": {"rev-vdW-DF2": [0.0, 0.0, 0.0], "r²SCAN+rVV10": [0.0, 0.0, 0.0], "optB88-vdW": [0.0, 0.0, -0.1], "RPBE": [-19.3, -16.8, -15.1], "range": [19.3, 16.8, 15.1], "range_without_RPBE": [0.0, 0.0, 0.1]}}}, "in_rev-vdW-DF2": {"apart": {"(CH3)2NNH2*": "N to 1 Ir (×2)", "NH2*": "N to 2 Ir"}, "along_the_path": {"before": {"eV_against_the_top_on_the_structures_mesh": -0.17, "parting_N5–N10_Å": 1.5, "bonded": "N to 1 Ir (×2)"}, "top": {"eV_against_the_top_on_the_structures_mesh": 0.0, "parting_N5–N10_Å": 1.82, "bonded": "N to 1 Ir (×2)"}, "after": {"eV_against_the_top_on_the_structures_mesh": -0.25, "parting_N5–N10_Å": 2.82, "bonded": "N to 1 Ir (×2)"}}, "at_the_top": {"bonds_to_the_slab_Å": {"N5–Ir(s)": [2.1], "N10–Ir(s)": [2.01]}, "own_bonds_Å": {"C1–N5": 1.47, "N5–C6": 1.47, "N5–N10": 1.82}, "bader_charge_e": 0.09, "bader_charges_e": {"C1": 0.29, "N5": -0.7, "C6": 0.29, "N10": -0.73}, "work_function_eV": {"the_layer_alone": 4.14, "with_it": 3.67}, "wavenumbers_cm-1": "338i 118 131 165 241 243 275 297 347 386 482 535 641 875 885 957 980 1053 1110 1148 1175 1356 1377 1390 1405 1410 1423 1451 2887 2897 2966 2976 2981 3001 3278 3386", "to_the_nearest_spectators_Å": ["H2–H(l) 2.04", "H9–H(l) 2.10", "H8–H(l) 2.16"], "structure_Å": "C1 0.00 0.00 2.72; H2 0.53 0.81 2.19; H3 0.67 -0.87 2.74; H4 -0.26 0.30 3.75; N5 -1.21 -0.36 1.96; C6 -2.05 -1.25 2.76; H7 -2.25 -0.81 3.76; H8 -1.53 -2.21 2.89; H9 -2.99 -1.44 2.22; N10 -2.14 1.21 1.85; H11 -3.01 1.00 2.36; H12 -1.55 1.86 2.38; Ir(s) -0.98 -0.77 -0.09; Ir(s) -2.35 1.58 -0.12; H(l) 1.16 2.75 2.21; H(l) -5.01 -0.87 2.17; H(l) -1.69 -4.24 2.18"}}, "notes": ["In RPBE the reactant lies above the free molecule at this structure, so barriers and rates from that state mean little there."], "doubts": ["The barrier to getting through the layer from the gas has no estimate here, and may be what limits this step."], "run_times": ["a search for a fragment's layers with the learned potential PET-MAD (152 atoms): 3,305 s on 16 vCPUs (AMD EPYC).", "anneals by molecular dynamics, and relaxations with a learned potential, and not DFT (120 atoms): 92 s on one shared H100.", "relaxations with a learned potential, and not DFT (120 atoms): 2 s on one shared H100.", "rev-vdW-DF2 relaxation of a slab in our DFT code, 5 runs (120 atoms): 122 to 184 s each on 16 vCPUs (AMD EPYC, Intel Xeon).", "rev-vdW-DF2 single point on a slab in our DFT code, with a search for lower electronic states, 4 runs (120 to 132 atoms): 62 to 504 s each on 16 vCPUs (AMD EPYC).", "a search for a fragment's poses with the learned potential PET-MAD (108 atoms): 702 s on 16 vCPUs (AMD EPYC).", "a search for a step's saddles with the learned potential PET-MAD, 2 runs (108 to 132 atoms): 1,107 to 1,346 s each on 16 vCPUs (AMD EPYC).", "a search for a fragment's poses among spectators with the learned potential PET-MAD (132 atoms): 608 s on 16 vCPUs (AMD EPYC).", "rev-vdW-DF2 search for a saddle and its ends in our DFT code, with the learned potential PET-MAD choosing the steps (132 atoms): 1,096 s on 16 vCPUs (AMD EPYC).", "r²SCAN+rVV10 single point on a slab in our DFT code, with a search for lower electronic states, 2 runs (120 to 132 atoms): 332 to 411 s each on 16 vCPUs (AMD EPYC, Intel Xeon).", "optB88-vdW single point on a slab in our DFT code, with a search for lower electronic states, 2 runs (120 to 132 atoms): 81 to 154 s each on 16 vCPUs (AMD EPYC, Intel Xeon).", "RPBE single point on a slab in our DFT code, with a search for lower electronic states, 2 runs (120 to 132 atoms): 95 to 195 s each on 16 vCPUs (AMD EPYC, Intel Xeon).", "rev-vdW-DF2 force constants of an adsorbate by finite differences in our DFT code, 2 runs (132 atoms): 720 to 1,146 s each on 16 vCPUs (AMD EPYC, Intel Xeon)."]}